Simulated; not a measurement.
{"formula": "SnIr2Te6", "space_group": "C2/m", "property": "optical response and colour of a metal", "method": {"name": "r²SCAN+rVV10", "program": "dft", "known_error": "In our tests on 21 metals, its reflectance near 633 nm missed the measured one by 4 percentage points in the median, but by 19 to 28 in copper, TiN and AuAl₂, and in an earlier test by 38 in VN."}, "notes": ["The spectrum is that of independent particles, without local fields or spin–orbit coupling. The free electrons' damping isn't calculated, but taken as 0.1 eV. The transitions between bands are smeared by 0.1 eV, and their lifetimes, which would smooth peaks and dips, are left out.", "A reflectance is a flat surface's at normal incidence, and the colour is that of its mirror reflection in daylight. They and ε are means over polarisations. The film is free-standing and has that mean ε, and the sunlight is AM1.5G. The sphere is far smaller than the wavelength, and a value for a range is a mean over photon energy.", "The lowest plasmon is taken as the first energy at which ε₁ rises through zero with an ε₂ under 2, or under 5 if that zero is sharp. The strongest peak of energy loss can lie far higher. Over 8 eV ε₁ often grazes zero, so the plasmon can be many eV wide, and another zero could have counted. Its energy hasn't been tested against measurement."], "values": {"unscreened_plasma_energy_of_free_electrons_eV": 2.8, "least_unscreened_plasma_energy_over_polarisations_eV": 2.02, "polarisation_of_plasmon_and_onset": "in the direction in which the crystal conducts best", "lowest_plasmon_eV": 17.97, "interband_onset_eV": null, "reflectance_percent": {"450 nm": 51, "550 nm": 48, "633 nm": 47, "650 nm": 47}, "permittivity_at_633_nm": {"ε1": 9.9, "ε2": 17}, "interband_ε2": {"0.5 eV": 20, "0.75 eV": 19, "1 eV": 20, "1.25 eV": 17, "1.5 eV": 16, "2 eV": 17, "3 eV": 17, "5 eV": 8.3}, "colour_CIELAB": {"L*": 75, "a*": 0, "b*": -3, "C*": 3}, "sunlight_absorbed_by_an_opaque_piece_percent": 51, "daylight_through_a_10_nm_film_percent": 23, "width_of_hyperbolic_range_eV": 0.0, "absorption_of_a_small_sphere_in_water_um2_per_um3": {"400 to 700 nm": 11, "700 to 1350 nm": 4.3}, "mean_interband_ε2_from_800_to_2500_nm": 19}, "structure": {"cell": {"a": 21.077, "b": 4.078, "c": 5.719, "beta": 93.3}, "sites": [["Sn", "2a", 0, 0, 0], ["Ir", "4i", 0.3338, 0, 0.5345], ["Te", "4i", 0.1323, 0, 0.1875], ["Te", "4i", 0.2182, 0, 0.7114], ["Te", "4i", 0.4451, 0, 0.3333]], "relaxed_in": "r²SCAN+rVV10", "starting_structure": "a calculated one from the Open Quantum Materials Database"}, "ground_state": {"method": "r²SCAN+rVV10", "program": "dft", "energy_above_hull_meV_per_atom": 106, "magnetic_order": "none"}, "notes_on_the_results": {"notes": ["The free electrons' plasma energy is 2.80 eV (3.8 at 21° from a, 2.2 at 25° from c and 2.0 along b). The plasmon is given for light polarised in the direction in which the crystal conducts best. That polarisation's ε₁ first rises through zero at 0.74 eV, but with an ε₂ of 36 that is too damped to count as a plasmon. The lowest zero that is sharp, or has little loss, is the plasmon at 17.97 eV.", "Up to 8 eV, the mean ε₂ of the transitions between bands has a local peak of 20 at 2.6 eV. For light polarised in the direction in which the crystal conducts best, the ε₂ of the transitions between bands is already over 1 at 0.3 eV, the lowest energy that is looked at, so no onset is given. A clear window, in which it stays under 1 just above the plasmon, is looked for only where the plasmon lies under 5 eV.", "At 633 nm, depending on the polarisation, the reflectance runs from 44 to 51%, a contrast of 7 points.", "The absorption of a small sphere of it in water has no strong, clear peak between 0.5 and 5 eV, but rises to 61 μm² per μm³ by 5 eV. The sphere's plasmon needs ε₁ near −3.5 and a small ε₂.", "From 2.67 eV to 4.48 eV, ε₁ is negative for one polarisation and positive for another, and that is the widest of several such stretches. But to count as hyperbolic it has to be larger in size than ε₂ in both, and no such range is 0.05 eV wide. Within that stretch it comes nearest at 3.08 eV, where ε is −4.6 + 17i at 40° from a and 3.6 + 15i at 44° from c."]}, "run_times": {"this_property": ["r²SCAN+rVV10 single point with independent-particle optics (9 atoms, 288 k-points, 144-point k-mesh for the optics, 151 bands, k·p interpolation between the k-points): 59 s on 16 vCPUs (AMD EPYC)."]}}